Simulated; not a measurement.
{"formula": "BaCa2O3", "space_group": "P-3m1", "property": "spin–orbit splittings at the band edges", "method": {"name": "r²SCAN with spin–orbit coupling", "program": "dft", "known_error": "In our tests on 11 semiconductors with no atom heavier than tellurium, r²SCAN's split-off energies were typically 5% under the measured ones (in Carrier and Wei, arXiv:cond-mat/0403409), while its gaps are usually too narrow, and its spin splittings have had only one test against measurement (Sakano et al., arXiv:1205.3005)."}, "notes": ["The bands, and so the gap, were made self-consistent with spin–orbit coupling, with no atom moved.", "The crystal has an inversion, which with time reversal keeps every level twofold, so no band's spins are split.", "The remaining notes are on the crystal's structure and ground state.", "The gap in r²SCAN is typically 20 to 30% too narrow, by our tests."], "values": {"r²SCAN_gap_without_the_coupling_eV": 2.9, "r²SCAN_gap_with_the_coupling_eV": 2.89, "valence_top_at": "Γ", "conduction_bottom_at": "M", "valence_split_off_energy_eV": 0.06, "valence_spin_splitting_meV": 0, "valence_spin_splitting_coefficient_α_eV_Å": 0, "conduction_spin_splitting_meV": 0, "conduction_spin_splitting_coefficient_α_eV_Å": 0}, "structure": {"cell": {"a": 3.546, "c": 8.839}, "sites": [["Ba", "1a", 0, 0, 0], ["Ca", "2d", "1/3", "2/3", 0.3474], ["O", "1b", 0, 0, 0.5], ["O", "2d", "1/3", "2/3", 0.8047]], "relaxed_in": "r²SCAN", "starting_structure": "a calculated one from the Open Quantum Materials Database"}, "ground_state": {"method": "r²SCAN", "program": "dft", "energy_above_hull_meV_per_atom": 88, "magnetic_order": "none"}, "notes_on_the_results": {"notes": ["Without the coupling, the valence edge at Γ has three levels within 111 meV. With it, the second pair of levels there lies 101 meV lower than the first, and the third 145 meV lower. That fits one threefold level which the crystal field has split, with a split-off energy of 60 meV, though the levels' orbitals weren't examined.", "Without the coupling, the conduction edge isn't a threefold level that lies clear of the other bands, so it gets no split-off energy."]}, "run_times": {"this_property": ["r²SCAN+SOC single point with band energies (6 atoms, 144 k-points, with a search for the band edges over many further k-points): 8 s on 16 vCPUs (AMD EPYC)."]}}